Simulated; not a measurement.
{"formula": "Cu2MgSnSe4", "space_group": "I-42m", "property": "effective masses", "method": {"name": "r²SCAN without spin–orbit coupling or phonons, as the bare bands' conductivity masses, averaged over each edge's carriers at 300 K", "program": "The DFT code and BoltzTraP2 26.3.1"}, "notes": ["A carrier's mass is the harmonic mean over directions.", "The distance to the next band is the least at one k-point, among the states within 0.1 eV of the edge.", "A density-of-states mass gives the effective density of states at 300 K, and can lie under the conductivity mass where a band isn't parabolic.", "Spin–orbit coupling on its heavy atoms can change the masses markedly.", "Spin–orbit coupling splits a degenerate valence top, and can make the holes' density-of-states mass lighter.", "The remaining notes are on the crystal's structure and ground state.", "r²SCAN puts Cu's and Ag's filled d levels too high, so such a compound's gap is typically 0.6 to 1.1 eV too narrow, and can close."], "caution": "Some of these results are doubtful; see the notes after them.", "values": {"electron_mass_mₑ": 0.085, "electron_masses_by_direction_mₑ": {"in the ab plane": 0.087, "along c": 0.08}, "electron_density_of_states_mass_mₑ": 0.07, "effective_density_of_conduction_states_at_300_K_per_cm3": 4.6e+17, "conduction_bottom_at": "Γ", "distance_to_the_next_conduction_band_eV": 1.7, "hole_mass_mₑ": 0.77, "hole_masses_by_direction_mₑ": {"in the ab plane": 0.73, "along c": 0.87}, "hole_density_of_states_mass_mₑ": 1.8, "effective_density_of_valence_states_at_300_K_per_cm3": 6e+19, "valence_top_at": "Γ", "distance_to_the_next_valence_band_eV": 0.0}, "structure": {"cell": {"a": 5.799, "c": 11.425}, "sites": [["Cu", "4d", 0, 0.5, 0.25], ["Mg", "2a", 0, 0, 0], ["Sn", "2b", 0, 0, 0.5], ["Se", "8i", 0.2505, 0.2505, 0.1373]], "relaxed_in": "r²SCAN", "starting_structure": "a calculated one from the Open Quantum Materials Database"}, "ground_state": {"method": "r²SCAN", "program": "dft", "energy_above_hull_meV_per_atom": 20, "magnetic_order": "none"}, "notes_on_the_results": {"notes": ["Two bands meet at the valence top.", "The gap of these bands, 0.22 eV, is well under HSE06's with spin–orbit coupling, 0.88, so a light band's mass is probably too light."], "on_the_method": {"known_error": "These bands' gap is far from HSE06's, which our tests don't cover, and a light band's mass can then be off by a factor of two or more."}}, "run_times": {"this_property": ["r²SCAN single point with band energies, 3 runs (8 atoms, 147 k-points): from 17 s (bands at 30 k-points) to 38 s (bands at 138 k-points) on 4 vCPUs (AMD EPYC), summing to 72 s.", "r²SCAN single point with band energies, 4 runs (8 atoms, 147 k-points): from 14 s (bands at 254 k-points) to 23 s (bands at 320 k-points) on 16 vCPUs (AMD EPYC), summing to 74 s.", "BoltzTraP2, band interpolation and Boltzmann transport (8 atoms, 4 bands, 648 irreducible k-points): 22 s on 4 vCPUs (AMD EPYC).", "Together these used 26 vCPU-minutes."]}}